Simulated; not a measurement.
{"formula": "K2Ca2USe6", "space_group": "C2/m", "property": "effective masses", "method": {"name": "r²SCAN+rVV10 without spin–orbit coupling or phonons, as the bare bands' conductivity masses, averaged over each edge's carriers at 300 K", "program": "The DFT code and BoltzTraP2 26.3.1"}, "notes": ["A carrier's mass is the harmonic mean over directions.", "The distance to the next band is the least at one k-point, among the states within 0.1 eV of the edge.", "A density-of-states mass gives the effective density of states at 300 K, and can lie under the conductivity mass where a band isn't parabolic.", "Values are capped at 50 mₑ. A heavier mass is only rough, and the interpolation's noise can make it far too light.", "In reality an actinide's 5f bands are much changed by spin–orbit coupling and by correlation, which are left out, so the figures for any edge that is made of them are only a rough guide.", "Coordinates of k are in the reciprocal axes of the conventional cell.", "The remaining notes are on the crystal's structure and ground state.", "With spin–orbit coupling a gap in r²SCAN+rVV10 is usually too narrow, so it needn't be nearer the real one than the gap without."], "caution": "Some of these results are doubtful; see the notes after them.", "structure": {"cell": {"a": 7.243, "b": 12.372, "c": 8.01, "beta": 108.28}, "sites": [["K", "4g", 0, 0.1745, 0], ["Ca", "4h", 0, 0.3338, 0.5], ["U", "2c", 0, 0, 0.5], ["Se", "4i", 0.2351, 0, 0.2969], ["Se", "8j", 0.2257, 0.1536, 0.7049]], "relaxed_in": "r²SCAN+rVV10", "starting_structure": "a calculated one from the Alexandria database"}, "values": {"electron_mass_mₑ": "over 50", "electron_masses_by_direction_mₑ": {"along a": "over 50", "along b": "over 50", "normal to the ab plane": "over 50"}, "electron_density_of_states_mass_mₑ": 31, "effective_density_of_conduction_states_at_300_K_per_cm3": 4.4e+21, "conduction_bottom_at": "zone-boundary point k = (0.5, 0.5, −0.5)", "distance_to_the_next_conduction_band_eV": 0.27, "hole_mass_mₑ": 2.7, "hole_masses_by_direction_mₑ": {"at 16° from [101]": 2.1, "along b": 2.1, "at 10° from [10−1]": 5.8}, "hole_density_of_states_mass_mₑ": 3.3, "effective_density_of_valence_states_at_300_K_per_cm3": 1.5e+20, "valence_top_at": "zone-boundary point k = (0, 1, 0)", "distance_to_the_next_valence_band_eV": 0.16}, "ground_state": {"method": "r²SCAN+rVV10", "program": "dft", "energy_above_hull_meV_per_atom": 75, "magnetic_order": "none"}, "notes_on_the_results": {"notes": ["The conduction band comes within 0.02 eV of its bottom at the zone-boundary point k = (0, 1, 0) too.", "Electrons, whose edge lies at the zone-boundary point k = (0.5, 0.5, −0.5): 300 mₑ along a, 380 along b and 3700 normal to the ab plane, with a harmonic mean of 480. Their band comes within 0.02 eV of that edge at the zone-boundary point k = (0, 1, 0), where the gap counts as direct. Their density-of-states mass, with all bands and valleys, is 31.1 mₑ. At the edge's own wavevector, the next band lies 0.42 eV higher. Among the states within 0.1 eV of the edge, that vertical distance falls to about 0.27 eV.", "With spin–orbit coupling the conduction bottom is at Γ, so the electrons' masses may differ from these.", "The gap of these bands, 0.98 eV, is well under HSE06's with spin–orbit coupling, 1.86, so their edges may be other states than the real ones, or have other shapes.", "The remaining notes are on the crystal's structure and ground state.", "At its size, the gap in r²SCAN+rVV10 is typically 20 to 40% too narrow, by our tests, and can be under half the real one."], "on_the_method": {"known_error": "We have no test on bands as narrow as its electrons', whose masses depend strongly on the functional, and whose real carriers often hop as small polarons."}}, "run_times": {"this_property": ["r²SCAN+rVV10 single point with band energies, 5 runs (11 atoms, 84 k-points): from 13 s (bands at 55 k-points) to 50 s (bands at 320 k-points) on 16 vCPUs, summing to 2.4 min.", "BoltzTraP2, band interpolation and Boltzmann transport (11 atoms, 7 bands, 468 irreducible k-points): 5 s on 4 vCPUs (Intel Xeon).", "Together these used 39 vCPU-minutes."]}}